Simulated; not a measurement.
{"formula": "Sr2CaSbO6", "space_group": "P2_1/c", "property": "band gap", "method": {"name": "HSE06, without phonons or spin–orbit coupling", "program": "dft", "known_error": "We have no test on such magnets, and in our tests on 44 magnetic insulators of 3d metals HSE06 missed the measured gap by 0.7 eV on average."}, "notes": ["The least direct gap is taken within one spin.", "HSE06's band edges were sought on its k-mesh, at points where the ground state's bands lie at or near their edges, and where its own levels pointed to a narrower gap. So a place that symmetry doesn't fix is usually taken from those bands, and is only rough.", "HSE06 with spin–orbit coupling isn't set up here for magnets.", "Spin–orbit coupling, which is left out, may change this gap.", "Coordinates of k are in the reciprocal axes of the conventional cell.", "The remaining notes are on the crystal's structure and ground state.", "r²SCAN can give a metal moments that are too large, or that the real one lacks, and can choose the wrong order."], "caution": "The crystal's structure or ground state is in some doubt; see the notes after the results.", "structure": {"cell": {"a": 5.819, "b": 5.956, "c": 10.132, "beta": 125.3}, "sites": [["Sr", "4e", 0.2603, 0.0445, 0.7474], ["Ca", "2a", 0, 0, 0], ["Sb", "2d", 0.5, 0, 0.5], ["O", "4e", 0.1824, 0.0303, 0.2693], ["O", "4e", 0.2696, 0.6934, 0.0407], ["O", "4e", 0.3607, 0.2321, 0.0503]], "relaxed_in": "r²SCAN", "starting_structure": "a calculated one from the Materials Project"}, "values": {"band_gap_eV": 0.41, "gap_type": "indirect", "valence_top_at": "near k = (0.4, 0, −0.3)", "conduction_bottom_at": "Γ", "least_direct_gap_eV": 0.49, "least_direct_gap_at": "near k = (0.14, 0, −0.14)", "band_gap_with_spin_orbit_eV": null, "sizes_of_the_largest_moments_within_atomic_spheres_μB": {"O": 0.24}}, "ground_state": {"method": "r²SCAN", "program": "dft", "energy_above_hull_meV_per_atom": 45, "band_gap_eV": 0.0, "band_gap_with_spin_orbit_eV": 0.0, "magnetic_order": "ferromagnetic"}, "notes_on_the_results": {"notes": ["Both edges belong to the minority spin.", "The remaining notes are on the crystal's structure and ground state.", "The crystal's carriers and moments are those of holes in its anions' p bands. A functional without exact exchange spreads such holes too far, and so can a hybrid on the same symmetric structure. A real crystal would probably trap them, on single anions or in bonds between two, and not be a magnetic metal."]}, "run_times": {"this_property": ["HSE06 single point with band energies, 5 runs (20 atoms, 60 k-points, spin-polarised): from 85 s (bands at 10 k-points) to 2.1 min (bands at 5 k-points) on 16 vCPUs (AMD EPYC), summing to 8.6 min."]}}